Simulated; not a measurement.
{"title": "SiH₃CH₃(g) → SiH₂CH₃* + H*, at the two atoms of one dimer (bare Si and bare Si) on Si(001)-2×1, with one Ge atom just under the site", "sort": "dissociative adsorption", "process": "epitaxy on Si from the vapour, or its doping, pretreatment or contamination", "equation": "SiH₃CH₃(g) → SiH₂CH₃* + H*", "surface": "Si(001)-2×1, with one Ge atom just under the site: rows of dimers, eight to a cell. It is clean. The site is the two atoms of one dimer (Si and Si), which are bare. In the equation, * marks a group on the surface.", "molecules": ["methylsilane"], "series": [{"series": "dissociative adsorption, as a guest atom changes (reaction: SiH₃CH₃(g) → SiH₂CH₃* + H*; crystal: Si; face: (001)-2×1; cover of the other sites: none; at the two atoms of one dimer (bare Si and bare Si))", "what_changes": "a guest atom", "here": "with one Ge atom just under the site"}, {"series": "dissociative adsorption, as the reaction changes (crystal: Si; face: (001)-2×1; cover of the other sites: none; a guest atom: with one Ge atom just under the site; at the two atoms of one dimer (bare Si and bare Si))", "what_changes": "the reaction", "here": "SiH₃CH₃(g) → SiH₂CH₃* + H*"}], "method": {"slab": "The slab has 7 atomic layers, and was built at the bulk's r²SCAN+rVV10 lattice constants. Its lowest two layers are held, as is the underside's ending of H. The top's reconstruction and cover were chosen, and weren't tested against others. For this record DFT relaxed all but the 64 held atoms of the slab's 144 (GeSi₁₁₁H₃₂), in a periodic cell of 15.37 by 15.37 Å at 90° (2.36 nm²) that is 25 Å high.", "dft": "Plane-wave PAW DFT in our DFT code, with a cutoff of 510 eV (around which the plane waves fade out), the single k-point (0.25, 0.25), Gaussian smearing of 0.02 eV and a dipole correction. Each gas is one molecule in a box, at the same cutoff. Structures were converged on r²SCAN+rVV10's own forces, to 0.03 eV/Å unless a doubt says otherwise, by our optimiser, in which a learned potential only chooses the next point. Each energy is then a single point with a search for lower electronic states, magnetic ones included. The values in HSE06-D3(BJ), rev-vdW-DF2 and RPBE are such single points on r²SCAN+rVV10's structures, and not those methods' own minima or saddles. RPBE has no dispersion term, so can put a state that dispersion binds, as it does a large adsorbed molecule, far too high.", "search": "Paths were searched with the potential PET-MAD (PET-MAD-S 1.6, learned from r²SCAN without spin), with D3(BJ) added. From 2 choices of reacting atoms it relaxed 220 poses with the bonds half made, tried to climb from 36 of them to saddles, and drove the bonds from 20 other starts, and found 15 paths, repeats included. Some of those tries were on this slab with its other bare atoms of group IV capped by H, since the potential can let them catch the fragments. A saddle from there was only a first guess on the bare slab. One of the lowest paths was then tried in DFT. Each saddle has a negative curvature in DFT, and was followed down on both sides. A lower path, or another reaction altogether, may exist. Any barrier between the gas and the path's start wasn't searched for in DFT.", "zero_point_terms": "They are harmonic, from the vibrations of 14 atoms at and around the reacting bonds, with all the others held. Each is for r²SCAN+rVV10's own states, and needn't suit a method whose value is between others.", "warnings": "The optimiser's points go through the program's interface for dynamics, which can warn of a trajectory's energy whenever the search jumps to an unrelated structure. A real change of electronic state at a given structure shows against its single point, and is then listed as a doubt."}, "known_errors": ["This sort of step missed our check against measurements. Against 3 measured activation energies of hydrides' and HCl's sticking on Si(001) and Ge(001), with zero-point terms added and the lowest of our mechanisms for each, r²SCAN+rVV10 was off by 0.33 eV on average (98% of their mean size), and too low in each. On the same structures the error was 0.26 eV (77%) in HSE06-D3(BJ), 0.21 eV (62%) in rev-vdW-DF2, 0.19 eV (57%) in RPBE. An apparent activation energy of sticking is only a rough measure of the saddle's energy from the gas.", "In 94 random steps of this kind, a second search with two to four times the tries found a path more than 0.1 eV lower, or one with no barrier, in 6, where barriers averaged 1.0 eV. Six slower ones hadn't ended, and neither search can find a mechanism that wasn't among its routes.", "On our structures, mostly of non-metals, VASP's single points repeated 133 of r²SCAN+rVV10's barriers to 0.008 eV on average (1% of their mean size), and 159 reaction energies to 0.012 eV (1%). A finer k-mesh moved such values by under 0.01 eV on average (under 1%), and by 0.17 eV at most.", "Energies are electronic ones, extrapolated to no smearing, with no zero-point, thermal or entropy terms and no spin–orbit coupling. They hold for this slab and coverage, and the slab's size wasn't varied for this case."], "reacting_bonds": {"site_and_mechanism": "SiH₂CH₃ goes to a surface Si atom and H to the other", "bonds_to_form": ["Si145–Si11", "H150–Si12"], "bonds_to_break": ["Si145–H150"]}, "outcome": "One saddle was found on the path.", "values": [{"quantity": "barrier", "definition": "The energy of the saddle less that of the adsorbed complex. The path itself starts 0.03 eV above the latter, and no barrier between those two was calculated.", "eV": {"r²SCAN+rVV10": 0.33, "HSE06-D3(BJ)": 0.39, "rev-vdW-DF2": 0.4, "RPBE": 0.21}, "agreement": "The slab's 3 methods with dispersion span 0.07 eV, or 21% of r²SCAN+rVV10's value.", "zero_point_term_to_add_eV": {"r²SCAN+rVV10": -0.02}}, {"quantity": "saddle's energy from the gas", "definition": "The energy of the saddle less that of the reactants apart. It's negative where the saddle lies below the gas's level.", "eV": {"r²SCAN+rVV10": -0.29, "HSE06-D3(BJ)": -0.36, "rev-vdW-DF2": -0.16, "RPBE": 0.28}, "agreement": "The slab's 3 methods with dispersion agree on the sign, and span 0.20 eV, or 69% of r²SCAN+rVV10's value. RPBE, without dispersion, has the opposite sign to r²SCAN+rVV10.", "zero_point_term_to_add_eV": {"r²SCAN+rVV10": 0.0}}, {"quantity": "reverse barrier", "definition": "The energy of the saddle less that of the path's end.", "eV": {"r²SCAN+rVV10": 2.07, "HSE06-D3(BJ)": 2.07, "rev-vdW-DF2": 1.95, "RPBE": 1.95}, "agreement": "The slab's 3 methods with dispersion span 0.12 eV, or 6% of r²SCAN+rVV10's value.", "zero_point_term_to_add_eV": {"r²SCAN+rVV10": -0.04}}, {"quantity": "largest rise", "definition": "Each method's own largest rise from one state to a later one, between the reactants and the products, among the states that it calculated. In r²SCAN+rVV10 it's from the adsorbed complex to the saddle.", "eV": {"r²SCAN+rVV10": 0.33, "HSE06-D3(BJ)": 0.39, "rev-vdW-DF2": 0.4, "RPBE": 0.28}, "agreement": "The slab's 3 methods with dispersion span 0.07 eV, or 21% of r²SCAN+rVV10's value.", "zero_point_term_to_add_eV": {"r²SCAN+rVV10": -0.02}}, {"quantity": "adsorption energy", "definition": "The energy of the adsorbed complex less that of the reactants apart. It's negative where the gas binds, before it reacts. Only places near the reacting sites were searched.", "eV": {"r²SCAN+rVV10": -0.62, "HSE06-D3(BJ)": -0.75, "rev-vdW-DF2": -0.56, "RPBE": 0.07}, "agreement": "The slab's 3 methods with dispersion agree on the sign, and span 0.19 eV, or 31% of r²SCAN+rVV10's value. RPBE, without dispersion, has the opposite sign to r²SCAN+rVV10.", "zero_point_term_to_add_eV": {"r²SCAN+rVV10": 0.03}}, {"quantity": "reaction energy", "definition": "The energy of the path's end less that of the reactants apart. It's negative where the step releases energy. The product is the minimum in which this path ends, and may not be the lowest.", "eV": {"r²SCAN+rVV10": -2.36, "HSE06-D3(BJ)": -2.43, "rev-vdW-DF2": -2.12, "RPBE": -1.67}, "agreement": "The slab's 3 methods with dispersion agree on the sign, and span 0.31 eV, or 13% of r²SCAN+rVV10's value. RPBE, without dispersion, has the same sign as r²SCAN+rVV10.", "zero_point_term_to_add_eV": {"r²SCAN+rVV10": 0.05}}], "rate_constants": {"about": "log₁₀ of rates in s⁻¹ over one saddle at one site, by harmonic transition-state theory. Each takes its method's energies, and r²SCAN+rVV10's quantum vibrations of the atoms that the zero-point terms cover, with those under 50 cm⁻¹ raised to that. The spread is that of the methods with dispersion. It isn't the whole error, since tunnelling, other paths, anharmonic motion and the other atoms' entropy are left out. None is given where a barrier is too low for the theory, or from a molecule that the method binds by under 3kT. They haven't been checked against measurements, and aren't rates of growth or etching.", "tables": [{"of": "From the gas over the saddle. It's for a free site and an ideal gas at 1 Torr, and holds while adsorbed molecules mostly desorb again. None is given where they would mostly fill the site.", "rates": [{"celsius": 400, "log10_per_second": {"r²SCAN+rVV10": 3.5, "HSE06-D3(BJ)": 4.0, "rev-vdW-DF2": 2.6, "RPBE": -0.8}, "spread_in_decades": 1.4}, {"celsius": 600, "log10_per_second": {"r²SCAN+rVV10": 3.2, "HSE06-D3(BJ)": 3.6, "rev-vdW-DF2": 2.4, "RPBE": -0.1}, "spread_in_decades": 1.2}, {"celsius": 800, "log10_per_second": {"r²SCAN+rVV10": 3.0, "HSE06-D3(BJ)": 3.3, "rev-vdW-DF2": 2.4, "RPBE": 0.3}, "spread_in_decades": 0.9}, {"celsius": 1000, "log10_per_second": {"r²SCAN+rVV10": 2.9, "HSE06-D3(BJ)": 3.2, "rev-vdW-DF2": 2.4, "RPBE": 0.7}, "spread_in_decades": 0.8}]}, {"of": "From the adsorbed complex over the saddle. The molecule can desorb instead, so this doesn't rank gases by how readily they react.", "rates": [{"celsius": 400, "log10_per_second": {"r²SCAN+rVV10": 10.0, "HSE06-D3(BJ)": 9.6, "rev-vdW-DF2": 9.5, "RPBE": null}, "spread_in_decades": 0.5}, {"celsius": 600, "log10_per_second": {"r²SCAN+rVV10": 10.5, "HSE06-D3(BJ)": 10.2, "rev-vdW-DF2": 10.2, "RPBE": null}, "spread_in_decades": 0.3}, {"celsius": 800, "log10_per_second": {"r²SCAN+rVV10": 10.9, "HSE06-D3(BJ)": 10.6, "rev-vdW-DF2": 10.6, "RPBE": null}, "spread_in_decades": 0.3}, {"celsius": 1000, "log10_per_second": {"r²SCAN+rVV10": 11.1, "HSE06-D3(BJ)": 10.9, "rev-vdW-DF2": 10.9, "RPBE": null}, "spread_in_decades": 0.2}]}, {"of": "Backwards from the path's end over the saddle.", "rates": [{"celsius": 400, "log10_per_second": {"r²SCAN+rVV10": -2.6, "HSE06-D3(BJ)": -2.5, "rev-vdW-DF2": -1.7, "RPBE": -1.7}, "spread_in_decades": 0.9}, {"celsius": 600, "log10_per_second": {"r²SCAN+rVV10": 1.0, "HSE06-D3(BJ)": 1.0, "rev-vdW-DF2": 1.6, "RPBE": 1.6}, "spread_in_decades": 0.6}, {"celsius": 800, "log10_per_second": {"r²SCAN+rVV10": 3.2, "HSE06-D3(BJ)": 3.2, "rev-vdW-DF2": 3.7, "RPBE": 3.7}, "spread_in_decades": 0.5}, {"celsius": 1000, "log10_per_second": {"r²SCAN+rVV10": 4.7, "HSE06-D3(BJ)": 4.7, "rev-vdW-DF2": 5.1, "RPBE": 5.1}, "spread_in_decades": 0.4}]}]}, "notes": ["HSE06-D3(BJ)'s values are less sure, since the program warned of the surface before the step, the saddle, the path's end and the adsorbed complex (dispersion reference change)."], "states": {"about": "All of these are r²SCAN+rVV10's, unless a key names another method. An atom's number is its place in the cell, and a bonded neighbour is any atom within about 1.3 times the sum of the covalent radii, which at a saddle can be a mere contact. Energies count from the surface before the step, with any arriving gas far away. An imaginary wavenumber is from DFT's curvature along a direction that the optimiser's model gave, so its size is a lower limit. Stiff vibrations are the harmonic ones above 1300 cm⁻¹, of the atoms around the reacting bonds alone. Bader's charges are left out where their basins were doubtful, and on a slab with covalent bonds between like atoms, where their signs can mislead. Löwdin's are on another scale, and are too positive by the electrons that their orbitals miss, as their mean shows. A slab's gap and edges are those of the whole thin slab at its k-points, surface states and underside included, so they aren't the material's own. Those points omit Γ, so they can overstate even the slab's gap, and serve only to compare states. Where a molecule has no bound empty level, its LUMO is a state of its box. The dipole is the whole cell's, and is positive where its positive end is on top.", "in_order": [{"state": "the surface before the step", "is": "a minimum", "bonded_neighbours_Å": {"Si11": "Si12 2.34, Si27 2.39, Ge23 2.44", "Si12": "Si28 2.33, Si24 2.34, Si11 2.34"}, "loewdin_charges_e": {"Si11": -0.09, "Si12": 0.24, "mean of all atoms": 0.04}, "gap_eV": {"r²SCAN+rVV10": 0.59, "HSE06-D3(BJ)": 0.97}, "band_edges_from_the_vacuum_eV": {"r²SCAN+rVV10": {"highest_filled": -5.35, "lowest_empty": -4.76}, "HSE06-D3(BJ)": {"highest_filled": -5.51, "lowest_empty": -4.54}}, "dipole_e_Å": -0.33}, {"state": "the arriving gas", "is": "a molecule of SiCH₆", "lengths_Å": {"Si145–H150": 1.48}, "stiff_vibrations_per_cm": [1457, 1458, 2216, 2217, 2221, 3039, 3117, 3118], "bonded_neighbours_Å": {"Si145": "H152 1.48, H151 1.48, H150 1.48, C146 1.87", "H150": "Si145 1.48"}, "loewdin_charges_e": {"Si145": 0.74, "H150": -0.1, "mean of all atoms": 0.04}, "homo_lumo_gap_eV": {"r²SCAN+rVV10": 8.06, "HSE06-D3(BJ)": 8.33}}, {"state": "the adsorbed complex", "is": "a minimum off the path, the lowest that was found with the gas whole, which may lie at another site", "energy_eV": -0.62, "lengths_Å": {"Si145–H150": 1.56, "H150–Si12": 1.75, "Si145–Si12": 3.09}, "stiff_vibrations_per_cm": [1429, 1432, 1853, 2240, 2263, 3022, 3107, 3120], "bonded_neighbours_Å": {"Si12": "H150 1.75, Si28 2.35, Si24 2.36, Si11 2.41", "Si145": "H151 1.48, H152 1.48, H150 1.56, C146 1.85", "H150": "Si145 1.56, Si12 1.75"}, "loewdin_charges_e": {"Si12": 0.24, "Si145": 0.86, "H150": -0.1, "mean of all atoms": 0.04}, "gap_eV": {"r²SCAN+rVV10": 0.61, "HSE06-D3(BJ)": 0.99}, "dipole_e_Å": 0.1}, {"state": "the path's start", "is": "a minimum", "energy_eV": -0.59, "lengths_Å": {"Si145–Si11": 3.72, "H150–Si12": 1.72, "Si145–H150": 1.56}}, {"state": "the saddle", "is": "a saddle", "energy_eV": -0.29, "lengths_Å": {"Si145–Si11": 2.81, "H150–Si12": 1.58, "Si145–H150": 1.77}, "angles_deg": {"H150–Si145–Si11": 79, "Si145–H150–Si12": 115}, "imaginary_wavenumber_per_cm": 173, "stiff_vibrations_per_cm": [1441, 1449, 1802, 2186, 2241, 3013, 3096, 3117], "bonded_neighbours_Å": {"Si11": "Si27 2.37, Si12 2.39, Si145 2.81, Ge23 2.42", "Si12": "H150 1.58, Si24 2.36, Si28 2.36, Si11 2.39, Si145 2.83", "Si145": "H152 1.48, H151 1.48, H150 1.77, C146 1.87, Si11 2.81, Si12 2.83", "H150": "Si12 1.58, Si145 1.77"}, "loewdin_charges_e": {"Si11": -0.12, "Si12": 0.2, "Si145": 0.81, "H150": -0.06, "mean of all atoms": 0.04}, "gap_eV": {"r²SCAN+rVV10": 0.62, "HSE06-D3(BJ)": 0.99}, "dipole_e_Å": 0.06}, {"state": "the path's end", "is": "a minimum", "energy_eV": -2.36, "lengths_Å": {"Si145–Si11": 2.34, "H150–Si12": 1.49, "Si145–H150": 4.05}, "stiff_vibrations_per_cm": [1449, 1450, 2154, 2168, 2194, 3027, 3106, 3114], "bonded_neighbours_Å": {"Si11": "Si145 2.34, Si27 2.36, Si12 2.40, Ge23 2.40", "Si12": "H150 1.49, Si28 2.36, Si24 2.36, Si11 2.40", "Si145": "H152 1.49, H151 1.49, C146 1.87, Si11 2.34", "H150": "Si12 1.49"}, "loewdin_charges_e": {"Si11": 0.04, "Si12": 0.15, "Si145": 0.62, "H150": -0.04, "mean of all atoms": 0.04}, "gap_eV": {"r²SCAN+rVV10": 0.65, "HSE06-D3(BJ)": 1.03}, "dipole_e_Å": -0.1}]}, "structures": {"about": "Positions in Å of the reacting groups and the atoms that hold them, with the vacuum along +z. The slab is periodic in its plane, so two bonded atoms may be printed a cell apart. The minima and saddles are r²SCAN+rVV10's.", "the path's start": "Si11 8.32 7.74 15.36; Si12 10.63 7.70 14.70; Ge23 7.77 5.89 13.85; Si24 11.41 5.67 13.78; Si27 7.81 9.50 13.81; Si28 11.41 9.71 13.77; Si145 11.23 7.43 17.65; C146 12.93 7.17 18.34; H147 12.86 6.95 19.41; H148 13.42 6.33 17.85; H149 13.56 8.05 18.21; H150 11.55 7.79 16.16; H151 10.39 6.23 17.63; H152 10.52 8.62 18.15", "the saddle": "Si11 8.36 7.73 15.21; Si12 10.71 7.69 14.74; Ge23 7.77 5.85 13.82; Si24 11.41 5.66 13.78; Si27 7.80 9.55 13.79; Si28 11.41 9.73 13.77; Si145 9.99 7.31 17.45; C146 11.53 6.86 18.42; H147 11.23 6.58 19.43; H148 12.03 5.99 17.97; H149 12.24 7.68 18.47; H150 11.21 7.73 16.24; H151 9.14 6.09 17.48; H152 9.42 8.55 18.01", "the path's end": "Si11 8.47 7.73 15.05; Si12 10.88 7.69 14.98; Ge23 7.78 5.81 13.78; Si24 11.41 5.71 13.80; Si27 7.81 9.58 13.75; Si28 11.42 9.66 13.80; Si145 7.42 7.68 17.13; C146 7.81 6.10 18.06; H147 7.31 6.10 19.03; H148 7.46 5.23 17.50; H149 8.88 5.99 18.22; H150 11.40 7.69 16.38; H151 5.96 7.79 16.86; H152 7.83 8.88 17.91"}, "run_times": ["relaxations with the learned potential PET-MAD and D3(BJ) (144 atoms): 29 s on 8 vCPUs (Intel Xeon).", "r²SCAN+rVV10 relaxation in our DFT code, with the learned potential PET-MAD choosing the steps, 5 runs (144 to 152 atoms): 48 to 193 s each on 16 vCPUs (AMD EPYC).", "r²SCAN+rVV10 single point in our DFT code, with a search for lower electronic states, 8 runs (144 to 152 atoms): 122 to 151 s each on 16 vCPUs (AMD EPYC).", "search for the step's paths with the learned potential PET-MAD and D3(BJ), 2 runs (152 to 166 atoms): 1,558 to 4,318 s each on 16 vCPUs (AMD EPYC, Intel Xeon).", "r²SCAN+rVV10 relaxation of a molecule in our DFT code, with the learned potential PET-MAD choosing the steps (8 atoms): 19 s on 8 vCPUs (AMD EPYC).", "r²SCAN+rVV10 single point of a molecule in our DFT code, with a search for lower electronic states (8 atoms): 18 s on 8 vCPUs (AMD EPYC).", "r²SCAN+rVV10 search for saddles and their ends in our DFT code, with the learned potential PET-MAD choosing the steps (152 atoms): 613 s on 16 vCPUs (AMD EPYC).", "rev-vdW-DF2 single point of a molecule in our DFT code, with a search for lower electronic states (8 atoms): 14 s on 8 vCPUs (AMD EPYC).", "RPBE single point of a molecule in our DFT code, with a search for lower electronic states (8 atoms): 9 s on 8 vCPUs (AMD EPYC).", "HSE06-D3(BJ) single point of a molecule in our DFT code, with a search for lower electronic states (8 atoms): 14 s on 8 vCPUs (AMD EPYC).", "rev-vdW-DF2 single point in our DFT code, with a search for lower electronic states (144 atoms): 57 s on 16 vCPUs (AMD EPYC).", "RPBE single point in our DFT code, with a search for lower electronic states (144 atoms): 42 s on 16 vCPUs (AMD EPYC).", "HSE06-D3(BJ) single point in our DFT code, with a search for lower electronic states (144 atoms): 24 s on one H200.", "rev-vdW-DF2 single points on 3 structures in our DFT code, with a search for lower electronic states (152 atoms): 284 s on 16 vCPUs (AMD EPYC).", "RPBE single points on 3 structures in our DFT code, with a search for lower electronic states (152 atoms): 172 s on 16 vCPUs (AMD EPYC).", "HSE06-D3(BJ) single points on 3 structures in our DFT code, with a search for lower electronic states (152 atoms): 64 s on one H200.", "r²SCAN+rVV10 force constants by finite differences in our DFT code, 4 runs (144 to 152 atoms): 420 to 1,163 s each on 16 vCPUs (AMD EPYC).", "r²SCAN+rVV10 force constants by finite differences in our DFT code (8 atoms): 98 s on 8 vCPUs (AMD EPYC)."]}